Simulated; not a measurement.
{"formula": "SnV4O12", "space_group": "C2", "property": "vacancy", "of": {"defect": "V vacancy", "site": ["V", "4c", 0.209, 0.5084, 0.4951], "charge": 0}, "method": {"name": "r²SCAN supercell, relaxed in a fixed cell", "program": "dft", "known_error": "In 25 pure metals the vacancy's energy was 0.3 eV from the measured one on average and up to 1.1 eV off, and five vacancies other than O's in compounds with a gap were 0.2 to 1.1 eV too low; no alloy or metallic compound was checked, and of magnetic compounds only two oxides, whose O vacancies were 0.3 and 0.9 eV too high."}, "notes": ["It is in a supercell of 68 atoms that repeats every 10.2 Å.", "In the compound the chemical potential of V is at most its element's, and wherever it is lower, the vacancy costs less by as much.", "Only the neutral defect was calculated, though in a crystal with a gap a charged one may cost less.", "An element's sites are numbered in the order in which the structure lists them.", "The values leave out spin–orbit coupling.", "The remaining notes are on the crystal's structure and ground state.", "In our tests on thirteen oxides of pentavalent V, the gap in r²SCAN was from 13% narrower than the measured one to 30% wider, and more often wider."], "structure": {"cell": {"a": 10.219, "b": 8.897, "c": 5.867, "beta": 110}, "sites": [["Sn", "2a", 0, -0.0071, 0], ["V", "4c", 0.1966, 0.3287, 0.9781], ["V", "4c", 0.209, 0.5084, 0.4951], ["O", "4c", 0.1163, -0.0001, 0.3557], ["O", "4c", 0.1297, 0.8295, 0.9466], ["O", "4c", 0.1349, 0.4262, 0.7041], ["O", "4c", 0.1332, 0.1519, 0.9425], ["O", "4c", 0.1496, 0.4215, 0.198], ["O", "4c", 0.1667, 0.6805, 0.4633]], "relaxed_in": "r²SCAN", "starting_structure": "a calculated one from the Materials Project"}, "values": {"formation_energy_with_its_atom_put_in_its_element_eV": 11.08, "the_same_with_no_atom_moved_eV": 16.27, "element_as": "bcc V (space group Im-3m)", "change_of_net_moment_muB": 1.0}, "ground_state": {"method": "r²SCAN", "program": "dft", "energy_above_hull_meV_per_atom": 38, "magnetic_order": "none"}, "notes_on_the_results": {"notes": ["Of the sites that DFT relaxed, the cheapest is V2.", "Relaxing moves the nearest atoms: 4 O by between 0.96 Å inwards and 0.30 Å outwards. That counts only the distance from the site, and the whole move is up to 1.72 Å. The distances that shorten by 0.4 Å or more, to under 3.6 Å, are 1 O–O from 2.65 to 1.19 Å, 1 O–V from 3.38 to 2.97 Å, 1 O–O from 2.75 to 1.80 Å, 1 O–V from 4.31 to 3.04 Å, 1 O–V from 4.02 to 3.22 Å, 1 O–Sn from 4.33 to 3.45 Å and 9 more, which may include new bonds.", "The crystal's gap in r²SCAN is 3.05 eV, and the vacancy leaves 2.0 electrons in it, about 0.3 eV above the valence band, and 1.0 empty states in it, about 1.8 eV above the valence band, and 2.0 empty states in it, about 2.3 eV above the valence band. Further filled levels lie up to about 0.2 eV above the valence band.", "A learned potential (PET-OMat) gave DFT its first guesses. It also pushed the atoms around this vacancy to look for other minima, and the lowest that it reached in that way led DFT to a higher form. 20 further starting structures for DFT had a new bond or two between the vacancy's anions, or one anion moved into the empty site. Those gave no clearly lower form. Also relaxed: V2 from a pushed guess, 0.17 eV higher (its largest move is O's 1.64 Å and its shortest new contact is O–O at 1.20 Å); V2 from a starting structure with bonded anions, 0.23 eV higher (its largest move is O's 1.95 Å, its shortest new contact is O–O at 1.18 Å and its highest filled level lies about 0.4 eV above the valence band); V2 from a starting structure with bonded anions, 0.32 eV higher (its largest move is O's 2.42 Å, its shortest new contact is O–O at 1.31 Å and its highest filled level lies about 1.1 eV above the valence band); V1 from its first guess, 0.74 eV higher; V1 from a starting structure with bonded anions, 0.91 eV higher; V1 from a starting structure with bonded anions, 0.97 eV higher; V1 from the undistorted crystal, 1.26 eV higher; V1 from a starting structure with an anion in the empty site, 1.35 eV higher; V1 from a starting structure with bonded anions, 1.51 eV higher; V2 from a starting structure with bonded anions, 1.63 eV higher; V1 from a starting structure with an anion in the empty site, 2.63 eV higher."]}, "run_times": {"this_property": ["The learned potential PET-OMat, relaxations of a supercell with a vacancy (67 atoms, 2 defect positions): 5.8 min on 16 vCPUs (AMD EPYC).", "r²SCAN relaxation in a fixed cell, 51 runs (9 k-points): from 38 s (68 atoms, 6 steps) to 3.6 min (67 atoms, spin-polarised, 15 steps) on 16 vCPUs (AMD EPYC), summing to 89 min.", "r²SCAN single point, 53 runs (67 atoms, spin-polarised): from 24 s (9 k-points) to 99 s (3×3×3 k-mesh) on 16 vCPUs (AMD EPYC), summing to 37 min.", "r²SCAN single point, 2 runs (17 atoms): 10 s (36 k-points) and 19 s (108 k-points) on 4 vCPUs (AMD EPYC).", "Together these used 35 vCPU-hours.", "Its runs, timed or not, include those on the perfect crystal, but not any shared ones behind its element's energy."]}}